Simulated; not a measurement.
{"formula": "TaSb3S8", "space_group": "R-3m", "property": "electric field gradients and quadrupole couplings", "method": {"name": "r²SCAN+rVV10", "program": "dft", "known_error": "In our tests on 74 crystals, 83 quadrupole couplings of various elements lay typically 10% from the measured ones, and within 25% four times in five, though small ones can be far off."}, "notes": ["The gradients are for atoms at rest. Vzz is the tensor's principal value of largest size. A coupling is the size of eQVzz/h, for the isotope's tabulated quadrupole moment Q (Stone, IAEA, INDC(NDS)-0833, 2021). A site's number counts its element's sites in the structure's order.", "Spin–orbit coupling is left out, which can move the gradients at and beside Ta and Sb. In our tests it moved some heavy elements' by next to nothing, and Bi's in Bi₂Se₃ by over half."], "caution": "Some of these results are doubtful; see the notes after them.", "values": {"sites": {"Ta": {"Vzz_1e21_V_per_m2": 5.9, "asymmetry": 0.0, "isotope": "181Ta", "quadrupole_coupling_size_MHz": 452, "highest_NQR_line_MHz": 96.9}, "Sb": {"Vzz_1e21_V_per_m2": -3.25, "asymmetry": 0.48, "Vzz_axis": "at 74° to its shortest bond (to S)", "isotope": "121Sb", "quadrupole_coupling_size_MHz": 42.6, "highest_NQR_line_MHz": 12.3}, "S1": {"Vzz_1e21_V_per_m2": -0.97, "asymmetry": 0.0, "isotope": "33S", "quadrupole_coupling_size_MHz": 1.62, "highest_NQR_line_MHz": 0.81}, "S2": {"Vzz_1e21_V_per_m2": -9.97, "asymmetry": 0.09, "isotope": "33S", "quadrupole_coupling_size_MHz": 16.7, "highest_NQR_line_MHz": 8.38}}}, "structure": {"cell": {"a": 7.429, "c": 17.785}, "sites": [["Ta", "3a", 0, 0, 0], ["Sb", "9e", 0.5, 0, 0], ["S", "6c", 0, 0, 0.2465], ["S", "18h", 0.1561, 0.8439, 0.0798]], "relaxed_in": "r²SCAN+rVV10", "starting_structure": "a calculated one from the Alexandria database"}, "ground_state": {"method": "r²SCAN+rVV10", "program": "dft", "energy_above_hull_meV_per_atom": 50, "magnetic_order": "none"}, "notes_on_the_results": {"notes": ["By Löwdin's projections, Sb's p orbital along the axis of Vzz holds 0.81 electrons, and the two across it 0.77 each on average. These counts move charge from anions to cations, so they compare only between sites with like neighbours, and to about 0.03 electron. In our tests an imbalance of under 0.2 electron followed the gradient poorly.", "At Ta, S1 and S2, a coarser mesh of k-points may change the gradient by up to a quarter, or by 0.04 × 10²¹ V/m² where it is small."]}, "run_times": {"this_property": ["r²SCAN+rVV10 single point with electric field gradients, 2 runs (12 atoms): 9 s (7×7×7 k-mesh) and 12 s (9×9×9 k-mesh) on 16 vCPUs (AMD EPYC).", "r²SCAN+rVV10 single point (12 atoms, 7×7×7 k-mesh): 13 s on 16 vCPUs (AMD EPYC).", "Together these used 9.1 vCPU-minutes."]}}